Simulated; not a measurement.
{"film": "amorphous In–Ga–Zn oxide (In:Ga:Zn = 2:3:1)", "defect": "one F in place of an O", "series": "F atoms in place of O in amorphous In–Ga–Zn oxide (In:Ga:Zn = 2:3:1), from site to site", "method": "Plane-wave PAW DFT in our DFT code, at the one k-point (¼, ¼, ¼) and at the film's own fixed lattice. r²SCAN found the structures, with the middle of a smooth cutoff at 330 eV in the searches and then at 540 eV. HSE06, DD-PBE0 and HISS are single points at those structures, at 510 eV. DD-PBE0 has 1/ε∞ = 0.282 of exact exchange, by the film's calculated ε∞, and HISS is a double range-separated hybrid. An even number of electrons was relaxed without spin, and then tested for a lower magnetic state in r²SCAN, but not in the hybrids. \"HSE06, relaxed\" is no single point, but has each structure converged again in HSE06. At each charge DFT relaxed starting structures about the site. Where a first round of those gave a form of the wanted sort, with an even number of electrons, a learned potential proposed more. The lowest form of that sort was taken, which needn't be the lowest in the cell. Where hops were searched, it then settled, step by step, into any lower minimum that it reaches with its charge kept, either over less than 0.2 eV or, if that minimum is no hop away, by a way no higher than its lowest hop. The film wasn't annealed about it. At +1 it's the ion F⁻ at the chosen O's site, or within 2.5 Å of it. At −1, r²SCAN searched for a form that traps two further electrons on metals, of which one lies within 4.2 Å of that site or of the ion. Where there is none, or the level (+1/−1) lies over the conduction edge, it's a shallow donor as far as this search shows, and any such trap is at most metastable. Its starts had the ion at or beside its site, so that form and level are for an ion that has had no time to diffuse away. Parting into a neutral vacancy and a distant ion is often lower, and is estimated apart, where both were calculated. That adds the vacancy's formation energy to that of the added ion that is its cell's lowest in r²SCAN, with no interaction or barrier. Charge 0 wasn't searched, since all three traps of one electron that we tested gave it to the band in a larger cell. A formation energy has the Fermi level at the same method's conduction edge, counts F from ½F₂ and O from ½O₂ at rest, and has Kumagai and Oba's correction for a charge's images. A level (q/q′) is the Fermi level at which those charges' lowest forms tie. Unless they say otherwise, levels are counted from the same method's conduction edge in the perfect cell, with its atoms at rest, so a positive one is in the band. The valence edge is that cell's highest filled level, and a level under it means that the holes would rather be in the band. Two charges' forms may lie at different places, and what is calculated from both then includes the energy of that move. The edges are from a 2×2×2 mesh through Γ. Electrons that spread over more than a quarter of the atoms are the band's, and give no value. Atoms' charges and spins, lengths and harmonic wavenumbers are r²SCAN's, the last with all but the defect's own atoms held. A free energy adds the ideal gases, those atoms' modes and an O₂'s spin states, less the chosen O's three modes for each O of the film that those atoms include or replace, and no other change in the film's vibrations or edges. To see whether the glass itself had relaxed, each of r²SCAN's forms was undone and relaxed, which can miss a gain. A form one hop away wasn't, and may include one. It's the end of a hop that was recorded, and others may end lower. In, Ga and Zn count as bonded to O, F or N within 2.65, 2.35 and 2.5 Å, and to Cl within 0.35 more. Two anions are bonded within 2.1 Å, or 2.3 with Cl. A metal's count of O leaves out an added O₂. Its bond to O is broken or made if it passes that length by 0.15 Å on both sides. Coordinates are in Å from the middle of the defect's anions, or from the O that has most of a lone hole, as are a form's distances to the chosen site and to other forms. The film's change leaves out any atom that is added or taken out, with its bonds.", "film's_making": "The film is modelled by 8 cubic, periodic and stoichiometric cells of 174 atoms, with no surface and no hydrogen of their own. A learned potential cooled each from a melt, at 10 K/ps from 1,900 to 700 K, at no pressure. r²SCAN relaxed the cells to zero pressure, though a cube keeps a shear stress of about 1 GPa, and aged them: it put a vacancy (neutral, and +2) or a proton at each O, or a hydride beside each metal atom, relaxed, undid that and relaxed again, and kept any form that was over 0.04 eV lower with no O–O or metal–metal bond. A wider search can still find lower ones. A sputtered or ALD film isn't made so, and its structure may differ.", "known_errors": "At 30 sites of ten such defects in three compositions, r²SCAN's search was repeated with up to twice the starts and other random shakes. Of their 55 forms, 51 kept their energy within 0.05 eV. The other four differed by 0.3 to 0.5 eV (20 to 35% of r²SCAN's mean gap), two each way, so a search can miss a lower form. The two that fell were among the five traps beside F or Cl, so the level (+1/−1) may well be too high, there by 0.15 eV. In cells four times as large, relaxed again in r²SCAN at the lower cutoff and with no new search, 55 formation energies moved by 0.13 eV, and 39 levels by 0.12 (root mean squares; both about 9% of that gap). Those of charged added O, of two holes and of two trapped electrons moved by up to 0.5. At the same structures, 16 r²SCAN levels differed in VASP by 0.04 eV, and 47 formation energies by 0.08 (root mean squares; 3 and 6% of that gap). From each method's conduction edge, 27 two-electron levels of added O, and of N, F or Cl in an O's place, lay on average 0.60 eV higher in r²SCAN than in the RPA with G₀W₀'s edge, and 0.42 higher in HSE06 (20 and 14% of G₀W₀'s gap). DD-PBE0's and HISS's differed from the RPA's by 2 and 4% of it (root mean squares).", "lab_check": "No energy or level of this defect in an amorphous film was compared with a measurement, so those and their trends with composition are unchecked. In crystals, the enthalpies of making ZnF₂ and GaF₃ from their metals' oxides and F₂, with O₂ given off, were compared with measured ones, at 298 K and with r²SCAN's harmonic modes. HSE06's were 2.5% off (0.05 eV for each F; a root mean square), within our bar of 0.2 eV, r²SCAN's and DD-PBE0's 3%, and HISS's 6%. In crystalline In₂O₃ and ZnO, r²SCAN's search found no form that traps further electrons. That agrees with measured films of In₂O₃ and (Mg,Zn)O, in which F is a shallow donor, though most of their F gives no carrier. HSE06's gap of amorphous InGaZnO₄ is 21% under measured ones, and DD-PBE0's and HISS's are 8 to 9% over.", "cell": {"atoms": "In24 Ga36 Zn12 O102", "side_Å": 12.95, "film's_density_g/cm³": 5.81}, "site": "cell 5, site 104 (In2Ga2), an O that was chosen at random, apart from its cell's others", "that_O_in_the_perfect_film": {"its_metals_(and_how_many_O_each_has)": "Ga at 1.87 Å (4 O), Ga at 2.04 Å (5 O), In at 2.26 Å (6 O), In at 2.41 Å (5 O)", "Bader_charge_e": -1.32, "electron's_potential_energy_over_the_mean_at_O_eV": -0.18, "atoms_within_3.5_Å_of_it_xyz": "O 0.00 0.00 0.00; Ga 1.81 0.28 -0.34; Ga -0.69 -1.87 -0.41; In -1.71 1.05 -1.05; In -0.87 0.74 2.13; O -1.41 -1.82 1.47; O -2.39 -0.99 -0.93; O -2.64 0.97 1.01; O 2.04 2.00 -1.01; O 0.84 -2.92 -0.09; O 2.76 0.51 1.22; O -0.63 2.94 -0.90; O 2.66 -1.01 -1.34; O -0.35 -2.15 -2.31; O -0.75 0.99 -2.99; O 0.13 2.55 2.04; O 0.48 -0.34 3.24; Zn 0.80 3.28 0.43"}, "cell's_gap_eV": {"r²SCAN": 1.56, "HSE06": 2.67, "DD-PBE0": 3.69, "HISS": 3.62, "HSE06, relaxed": 2.74}, "calculated_static_permittivity_in_the_correction": 12.9, "charges": [{"charge": "+1", "starting_structures": "25", "it_is": "a fluoride ion", "its_anions": [{"atom": "F", "its_metals_(and_how_many_O_each_has)": "Ga at 1.90 Å (3 O), In at 2.36 Å (5 O)", "Bader_charge_e": -0.8}], "from_the_chosen_site_Å": 0.21, "film's_change": {"furthest_move": "Ga by 0.47 Å", "bonds_broken": "1 Zn–O"}, "atoms_within_3.5_Å_xyz": "F 0.00 0.00 0.00; Ga 1.85 0.18 -0.38; In -1.91 0.90 -1.07; In -1.11 0.75 2.30; Ga -1.02 -2.46 -0.48; O -2.48 -1.16 -0.94; O -1.53 -2.05 1.37; O 2.62 0.38 1.24; O 2.03 1.79 -1.17; O -0.77 2.77 -0.86; O -2.76 0.82 1.01; O 2.56 -1.20 -1.33; O -0.90 0.85 -2.95; O 0.69 -3.13 -0.13; O -0.05 2.46 2.12; O 0.26 -0.44 3.23; O -0.51 -2.39 -2.34", "its_own_atoms'_wavenumbers_cm⁻¹": [408, 223, 166], "formation_energy_eV": {"r²SCAN": -0.82, "HSE06": -0.64, "DD-PBE0": -0.23, "HISS": -0.26, "HSE06, relaxed": -0.62}, "of_which_the_images'_correction_in_r²SCAN_eV": 0.12, "to_add_for_a_free_energy_eV": {"against": "1 bar of F₂ and 0.2 bar of O₂", "100 °C": -0.07, "400 °C": -0.14}}, {"charge": "−1", "starting_structures": "47, of which 32 shared their charge with a band, or had no bond to hold it", "it_is": "a fluoride ion, with two electrons trapped near it", "its_anions": [{"atom": "F", "its_metals_(and_how_many_O_each_has)": "In at 2.20 Å (5 O), In at 2.25 Å (4 O)", "Bader_charge_e": -0.8}], "trapped_electrons": {"of_the_highest_filled_level": "Ga with 3 O has 19% (and gains 0.54 e), In with 5 O has 18% (and gains 0.56 e)", "closest_of_those_metals": "Ga–In at 2.63 Å, against 3.34 in the perfect film"}, "from_the_chosen_site_Å": 0.38, "film's_change": {"furthest_move": "O by 1.61 Å", "move_over_0.5_Å": "1 O and 1 Ga", "bonds_broken": "1 In–O and 1 Zn–O", "bonds_made": "1 Ga–O and 1 Zn–O"}, "atoms_within_3.5_Å_xyz": "F 0.00 0.00 0.00; In -1.63 0.77 -1.26; In -0.79 0.64 2.00; Ga 2.33 0.49 -0.93; Ga -0.70 -2.54 -0.71; O -2.53 0.72 0.82; O -1.23 -2.20 1.16; O -2.20 -1.30 -1.16; O 2.73 0.38 0.90; O -0.52 2.68 -1.09; O 0.19 2.41 1.91; O 0.55 -0.53 3.03; O -0.73 0.61 -3.21; Ga 2.22 -0.06 2.57; O 1.00 -3.24 -0.36; In 0.98 2.00 -2.60; Zn 0.64 3.38 0.34", "its_own_atoms'_wavenumbers_cm⁻¹": [312, 257, 201], "trapped_electrons'_Kohn–Sham_level_from_the_conduction_edge_eV": {"r²SCAN": -0.4, "HSE06": -1.03, "DD-PBE0": -1.93, "HISS": -1.59, "HSE06, relaxed": -1.14}, "formation_energy_eV": {"r²SCAN": 1.24, "HSE06": 1.06, "DD-PBE0": 0.66, "HISS": 0.87, "HSE06, relaxed": 1.02}, "of_which_the_images'_correction_in_r²SCAN_eV": 0.11, "to_add_for_a_free_energy_eV": {"against": "1 bar of F₂ and 0.2 bar of O₂", "100 °C": -0.07}}], "between_the_charges'_forms_in_r²SCAN_Å": {"+1 and −1": 0.4}, "levels_from_the_conduction_edge_eV": {"(+1/−1)": {"r²SCAN": 1.03, "HSE06": 0.85, "DD-PBE0": 0.44, "HISS": 0.56, "HSE06, relaxed": 0.82}}, "stablest_of_these_charges_at_the_conduction_edge,_before_any_hop": {"r²SCAN": "+1", "HSE06": "+1", "DD-PBE0": "+1", "HISS": "+1", "HSE06, relaxed": "+1"}, "those_methods_agree_on_it": true, "notes": ["At charge −1, in r²SCAN, the highest filled level lies within 0.55 eV of the conduction edge, so in a larger cell the band may take its electrons.", "In r²SCAN, HSE06, DD-PBE0, HISS and relaxed HSE06 it's a shallow donor here, unless the ion can leave its site behind, and this form at −1 is at most metastable."], "note_on_the_runs": "A run of rough relaxations has up to four, with the time of all and the steps of the longest.", "run_times": ["rough r²SCAN relaxations of a search, in our DFT code, 25 runs (174 atoms): 76 to 945 s each on 4 vCPUs (AMD EPYC, Intel Xeon).", "relaxations with a learned potential, and not DFT (174 atoms): 8 s on one shared H100.", "r²SCAN relaxation and single point, in our DFT code, 3 runs (174 atoms): 254 to 610 s each on 8 vCPUs (AMD EPYC, Intel Xeon).", "single points in HSE06, DD-PBE0, HISS, with the search for lower states, in our DFT code, 2 runs (174 atoms): 44 to 75 s each on one H100.", "HSE06 relaxation and single point, in our DFT code, 2 runs (174 atoms): 25 to 38 s each on one H100.", "r²SCAN force constants by finite differences, in our DFT code, 3 runs (174 atoms): 193 to 210 s each on 8 vCPUs (AMD EPYC).", "the molecule F₂ in each method, with its modes, in our DFT code (2 atoms): 118 s on 8 vCPUs (AMD EPYC).", "the molecule O₂ in each method, in our DFT code (2 atoms): 42 s on one H200.", "single points in HSE06, DD-PBE0, HISS, with the search for lower states, in our DFT code (174 atoms): 2,368 s on 16 vCPUs (Intel Xeon).", "HSE06 relaxation and single point, in our DFT code (174 atoms): 868 s on 16 vCPUs (Intel Xeon).", "single points in r²SCAN, HSE06, DD-PBE0, HISS, with the search for lower states, in our DFT code (174 atoms): 2,927 s on 32 vCPUs (AMD EPYC).", "single points in HSE06, with the search for lower states, in our DFT code (174 atoms): 46 s on one H100."]}